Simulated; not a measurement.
{"formula": "Li2MnGeSe4", "space_group": "Pmn2_1", "property": "relaxed structure and formation energy", "method": {"name": "r²SCAN", "program": "dft", "known_error": "On compounds other than oxides and halides in our tests, it missed measured formation enthalpies by 0.06 eV per atom and volumes by 1.6% on average. Its competing phases and elements may have used any of our builds. Put on one zero, their energies agreed within 0.13 meV per atom in nine of ten, but about one magnetic run in fifty ended in another state."}, "notes": ["A learned potential took the relaxation's first steps, and DFT finished it. No distortion of lower symmetry was looked for, except any that an order of spins or orbitals brings, so the crystal may be unstable against one.", "The hull is built from a list of measured and predicted phases of these elements, in the same method. Most of those were relaxed by a learned potential and then loosely by DFT, which in a few left the potential's cell as it was.", "In our tests the cohesive energies of 22 transition metals missed by 0.4 eV per atom on average, and a compound carries its elements' errors in proportion.", "A label such as Se1 counts that element's sites, in the structure's order.", "Its gap is called direct or indirect in the zone of the magnetic cell, which is twice as large as the crystal's primitive cell and folds its bands.", "r²SCAN can choose the wrong magnetic order, or give one to a crystal that really has none."], "caution": "Some of these results are doubtful; see the notes after them.", "values": {"formation_energy_eV_per_atom": -0.925, "energy_above_hull_meV_per_atom": 5, "cohesive_energy_eV_per_atom": 3.47, "band_gap_eV": 1.88, "gap_is_direct": false, "least_direct_gap_eV": 1.94, "density_g_per_cm3": 3.95, "volume_Å3_per_atom": 24.0, "magnetic_order": "antiferromagnetic", "kind_of_order_is_decided_in_this_method": true, "net_moment_μB_per_formula_unit": 0.0, "dimensions_of_bonding": 3, "is_polar": true, "nearest_neighbours_Å": {"Ge–Se": 2.36, "Li–Se": 2.51, "Mn–Se": 2.52}, "neighbours": {"Li": "4 Se at 2.51 to 2.58 Å [LiSe₄ tetrahedron, angles 106 to 113°]", "Mn": "4 Se (1 at 2.52, 1 at 2.55 and 2 at 2.57 Å) [MnSe₄ tetrahedron]", "Ge": "4 Se (1 at 2.36 and 3 at 2.37 Å) [GeSe₄ tetrahedron]", "Se1": "1 Ge at 2.36 Å, 2 Li at 2.53 Å and 1 Mn at 2.55 Å", "Se2": "1 Ge at 2.37 Å, 2 Li at 2.51 Å and 1 Mn at 2.52 Å", "Se3": "1 Ge at 2.37 Å, 2 Li at 2.56 and 2.58 Å and 1 Mn at 2.57 Å"}, "shortest_distances_of_other_pairs_Å": {"Li–Li": 3.95, "Li–Mn": 3.99}, "lowest_mixture_of_other_formulas": [{"formula": "Li4MnGe2Se7", "space_group": "Cc", "share_of_atoms": 0.875, "formation_energy_eV_per_atom": -0.921, "structure_is_by_analogy": true}, {"formula": "MnSe", "space_group": "F-43m", "share_of_atoms": 0.125, "formation_energy_eV_per_atom": -0.94, "structure_is_from": "the Materials Project"}], "energy_above_that_mixture_meV_per_atom": -2}, "structure": {"cell": {"a": 8.031, "b": 7.179, "c": 6.662}, "sites": [["Li", "4b", 0.2458, 0.1721, 0], ["Mn", "2a", 0, 0.3498, 0.4944], ["Ge", "2a", 0, 0.6676, 0.9992], ["Se", "2a", 0, 0.3596, 0.877], ["Se", "2a", 0, 0.6761, 0.3543], ["Se", "4b", 0.2387, 0.8302, 0.8831]], "relaxed_in": "r²SCAN", "before_relaxation": {"source": "a calculated one from the Alexandria database", "space_group": "Pmn2_1", "cell": {"a": 8.073, "b": 7.231, "c": 6.713}, "sites": [["Li", "4b", 0.246, 0.1742, 0], ["Mn", "2a", 0, 0.3477, 0.4922], ["Ge", "2a", 0, 0.6667, 0.9972], ["Se", "2a", 0, 0.3579, 0.8706], ["Se", "2a", 0, 0.6713, 0.3546], ["Se", "4b", 0.2412, 0.8314, 0.883]]}}, "notes_on_the_results": {"notes": ["Through its 4 Se, Li shares corners with 4 Li (Li–Se–Li 103 to 109°), 4 Mn and 4 Ge. Through its 4 Se, Mn shares corners with 8 Li and 4 Ge. Through its 4 Se, Ge shares corners with 8 Li and 4 Mn.", "The formation energy is relative to bcc Li, antiferromagnetic δ-Mn (lower in r²SCAN than its usual form), diamond Ge and trigonal Se.", "The crystal lies 5 meV per atom above another structure of this formula, one built by analogy with a form of Li₂ZnGeSe₄, in space group Pc. That structure has a formation energy of −0.930 eV per atom and 24.2 Å³ per atom, and is listed with 16 atoms in its primitive cell. On its own mesh of k-points, that structure's gap is 1.8 eV in r²SCAN (a full calculation may find another magnetic order, and a gap that differs by about 1 eV).", "The MnSe in the mixture lies 40 meV per atom below its usual form, which is in space group Fm-3m (COD 1541251).", "The relaxed crystal is itself among the listed phases, one from Alexandria.", "Without a U, the gap in r²SCAN of a compound with moments on an open d shell can be several times too narrow."]}, "run_times": {"relaxation_and_ground_state": ["The learned potential PET-OMat, first guess at the structure, which DFT may not use (16 atoms): 11 s on 4 vCPUs (AMD EPYC).", "r²SCAN single point, 10 runs (spin-polarised): from 16 s to 38 s (both of those: 32 atoms, 8 k-points, light settings) on 4 vCPUs, summing to 4.2 min.", "r²SCAN single point, 3 runs (spin-polarised): from 18 s (16 atoms, 108 k-points) to 44 s (32 atoms, 54 k-points) on 16 vCPUs (AMD EPYC), summing to 95 s.", "r²SCAN relaxation (16 atoms, 36 k-points, spin-polarised, 5 steps): 21 s on 16 vCPUs (Intel Xeon).", "r²SCAN single point with band energies, 3 runs (32 atoms, 54 k-points, spin-polarised): from 53 s (bands at 45 k-points) to 55 s (bands at 25 k-points) on 16 vCPUs, summing to 2.7 min.", "Together these used 91 vCPU-minutes."]}}